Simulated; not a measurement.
{"formula": "TlPu(CO3)2", "space_group": "C2/c", "property": "effective masses", "method": {"name": "r²SCAN without spin–orbit coupling or phonons, as the bare bands' conductivity masses, averaged over each edge's carriers at 300 K", "program": "The DFT code and BoltzTraP2 26.3.1"}, "notes": ["A carrier's mass is the harmonic mean over directions.", "The distance to the next band is the least at one k-point, among the states within 0.1 eV of the edge.", "The moments are held in their order, which a real crystal may have lost at 300 K. Another order, even of nearly the same energy, can halve or double a heavy mass.", "Values are capped at 50 mₑ. A heavier mass is only rough, and the interpolation's noise can make it far too light.", "In reality an actinide's 5f bands are much changed by spin–orbit coupling and by correlation, which are left out, so the figures for any edge that is made of them are only a rough guide.", "The remaining notes are on the crystal's structure and ground state.", "A partly filled 5f shell has several states in r²SCAN, and a calculation can end in one that is up to 0.1 eV per atom above the lowest, with another gap and another ranking of the magnetic orders.", "r²SCAN puts the filled 5f levels of plutonium too high and the empty ones too low, so the real gap may be much wider than r²SCAN's, as it was by 1.5 to 2 eV in our tests of three dioxides.", "With spin–orbit coupling a gap in r²SCAN is usually too narrow, so it needn't be nearer the real one than the gap without.", "r²SCAN can choose the wrong magnetic order, or give one to a crystal that really has none."], "caution": "Some of these results are doubtful; see the notes after them.", "values": {"electron_mass_mₑ": "over 50", "electron_masses_by_direction_mₑ": {"along [101]": 50, "at 14° from [10−1]": "over 50", "along b": "over 50"}, "electron_density_of_states_mass_mₑ": 35, "effective_density_of_conduction_states_at_300_K_per_cm3": 5.1e+21, "distance_to_the_next_conduction_band_of_its_spin_eV": 0.0, "hole_mass_mₑ": "over 50", "hole_masses_by_direction_mₑ": {"at 5° from a": "over 50", "at 5° from the normal to the ab plane": "over 50", "along b": "over 50"}, "hole_density_of_states_mass_mₑ": 33, "effective_density_of_valence_states_at_300_K_per_cm3": 4.8e+21, "distance_to_the_next_valence_band_of_its_spin_eV": 0.0}, "structure": {"cell": {"a": 8.973, "b": 9.691, "c": 7.118, "beta": 111.29}, "sites": [["Tl", "4e", 0, 0.1129, 0.25], ["Pu", "4e", 0, 0.6086, 0.25], ["C", "8f", 0.2265, 0.3824, 0.256], ["O", "8f", 0.0867, 0.3814, 0.1113], ["O", "8f", 0.1732, 0.2137, 0.7253], ["O", "8f", 0.2435, 0.0161, 0.6196]], "relaxed_in": "r²SCAN", "starting_structure": "a calculated one from the Alexandria database"}, "ground_state": {"method": "r²SCAN", "program": "dft", "energy_above_hull_meV_per_atom": 0, "magnetic_order": "antiferromagnetic"}, "notes_on_the_results": {"notes": ["Electrons: 49.9 mₑ along [101], 3400 at 14° from [10−1] and 5100 along b, with a harmonic mean of 150. Their density-of-states mass, with all bands and valleys, is 34.5 mₑ. Two bands of one spin meet at the edge, to within 5 meV.", "Holes: 490 mₑ at 5° from a, 650 at 5° from the normal to the ab plane and 820 along b, with a harmonic mean of 630. Their density-of-states mass, with all bands and valleys, is 33.0 mₑ. At the edge's own wavevector, the next band of its spin lies 0.01 eV lower. Among the states within 0.1 eV of the edge, that vertical distance falls to zero.", "The gap of these bands, 0.90 eV, is well under HSE06's, 3.61, so their edges may be other states than the real ones, or have other shapes.", "The magnetic cell is twice as large as the crystal's primitive cell. That folds the bands, so the next band can be the same one, brought from another wavevector.", "The interpolation failed our checks on a uniform k-mesh of 90 points, so these masses are from one of 252, with any finer points near the band edges.", "The remaining notes are on the crystal's structure and ground state.", "The ground state's moments on plutonium are the spins alone, without the orbital moments that spin–orbit coupling brings. The real moments on plutonium, and their order, may be quite different, or they may vanish.", "The ground state's band edges weren't searched for again with spin–orbit coupling, so its gap with that may be too wide."], "on_the_method": {"known_error": "We have no test on magnets or on bands as narrow as its electrons' and holes', whose masses depend strongly on the functional, and whose real carriers often hop as small polarons."}}, "run_times": {"this_property": ["r²SCAN single point with band energies, 10 runs (40 atoms, 72 k-points, spin-polarised): from 58 s (bands at 1 k-point) to 11 min (bands at 320 k-points) on 16 vCPUs, summing to 44 min.", "BoltzTraP2, band interpolation and Boltzmann transport, 2 runs (40 atoms, 16 bands): 6 s (32 irreducible k-points) and 6 s (156 irreducible k-points) on 4 vCPUs (AMD EPYC).", "Together these used 12 vCPU-hours."]}}